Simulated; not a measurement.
{"material": "amorphous SiO₂/largely crystalline HfO₂ with an oxide layer of 50% Ca and 50% Mg, at 10.9×10¹⁴ cations/cm²", "family": "thinner and thicker dipole layers between amorphous silica and largely crystalline hafnia", "design": {"dopant": "Ca", "codopant": "Mg", "share": 50, "cations": 12}, "added_cations_1e14_per_cm2": {"Ca": 5.44, "Mg": 5.44}, "method": "Learned potentials made this structure. NEP89 quenched the two films, and PET-MAD relaxed them, and then, with every mass set to 25 u, melted the middle of the stack at 5000 K, held it at 3200 K for 4.5 ps, cooled it to 1400 K in 9 ps and then to 100 K, and relaxed it. r²SCAN at 500 eV (PAW, Γ point, dipole correction) then relaxed it for up to 12 steps, towards 0.12 eV/Å. Atoms tagged 0 stayed where the potentials put them, and those tagged 2 moved as one body. The undoped stacks' and crystalline oxides' values were calculated beforehand in the DFT code, with the same PAW files. A threshold shift is the vacuum step of a blank, which is the same stack with a layer of HfO₂, less this stack's. The blank's layer has as many cations as this one. What HSE06 adds to the blank is taken from a blank with eight. No cell was tested for whether bonds still join the silica to the hafnia.", "check_against_measurements": "At this dose the method failed its check. With La, Al and Y, mean shifts from the blank were 0.37 V off, where predicting no shift gives 0.29, though the three came out in the measured order. From the stack with no layer, which wasn't the check's zero, they were 0.20 V off. The measured values were interpolated or scaled from other doses, and the other elements and quantities are unchecked at this one. No measured shift was compared for Ca. Measured with Mg alone, in other stacks: −0.2 V (Ritzenthaler et al., ICICDT 2015) and −0.5 V (Sato et al., VLSI Symposium 2008), both at unknown doses.", "limits": "There is no silicon channel, gate metal or fixed charge, and the layer was put at the interface by hand. The potentials have no explicit long-range electrostatics. PET-MAD's energies favour large dipoles more than r²SCAN's do, so it probably exaggerates differences between layers. The slab's free faces can set its gap. The melt's height is fixed by an assumed volume for each oxide, which the added thickness mostly repeats.", "note": "This is one small glass. Its step scatters from glass to glass by 0.6 to 1.2 V, depending on the layer, so only the mean of many is a prediction. A state's shares are as the DFT code divides it among the atoms, and another division would give other shares.", "zero_of_the_shifts": "The blank only adds HfO₂ to HfO₂, which should shift nothing, yet its vacuum step lies 0.41 ± 0.05 V from that of the stack with no layer, for an unknown cause. So the zero of these shifts is unsure by about that much, and those from the blank were mostly more negative than the measured ones.", "threshold_shift_of_all_cells_V": {"mean": -1.0, "standard_error": 0.08, "cells": 127, "mean_from_the_stack_with_no_layer": -0.579}, "r2SCAN": {"vacuum_step_hafnia_less_silica_eV": 0.082, "slab_gap_eV": 4.455, "highest_filled_state_shares": {"Si": 0.03, "O": 0.95, "Hf": 0.0, "Ca": 0.01, "Mg": 0.02}, "lowest_empty_state_shares": {"Si": 0.0, "O": 0.41, "Hf": 0.57, "Ca": 0.01, "Mg": 0.0}, "threshold_shift_V": -0.821, "largest_force_left_eV_per_angstrom": 0.086, "dopants": {"Ca": {"effective_coordination_number": 4.92, "oxygen_bond_angstrom": 2.346, "share_of_its_oxygens_on_Si": 0.62, "share_of_its_oxygens_on_Hf": 0.54}, "Mg": {"effective_coordination_number": 4.36, "oxygen_bond_angstrom": 2.012, "share_of_its_oxygens_on_Si": 0.57, "share_of_its_oxygens_on_Hf": 0.57}}, "Si_O_Si_bridges": 38, "oxygens_on_one_Si": 20, "O_O_bonds": 0}, "structure_from_the_learned_potentials": {"cell_angstrom": [10.5, 10.5, 30.0], "elements": "Si O O Si Si Si Si O O Si Si O Si O O O O O O Si O O Si O O O O Si O Si O Si O O O O O O Si O O O Si O Si O Si Si O Si O Si Si O O Si O O O O O O O Si O Si O O O O O O O O O O Hf O O O O O O Hf Hf O Hf Hf Hf Hf O Hf O O Hf Hf Hf O O O O O O Hf Hf O O O O O O O Hf O O Hf O O O O O Hf O Hf O O O O O O O Hf O Hf O Hf Hf O O O Hf O Hf Hf O O O Ca O Mg O O Ca Mg Mg Mg O Mg Ca Mg Ca O O O Ca Ca O O", "tags": "111001111100101010001101100110101000101010111000011100101001101101110101111211211211111112111211211121221121112122111221211122121221121121112211111111111111111111111111", "positions_angstrom": [[8.286, 8.522, 14.604], [2.118, 3.432, 12.396], [3.923, 1.284, 15.217], [3.596, 3.694, 6.568], [5.059, 10.08, 8.388], [7.837, 4.795, 16.069], [2.238, 6.962, 11.761], [8.65, 1.237, 11.615], [6.982, 7.579, 14.734], [2.51, 0.889, 14.447], [6.963, 6.134, 8.155], [6.933, 4.547, 8.446], [10.064, 0.692, 11.086], [4.485, 0.013, 5.177], [5.425, 3.528, 12.954], [4.47, 0.942, 7.691], [2.617, 1.0, 12.816], [0.477, 1.61, 7.835], [4.698, 9.013, 7.24], [1.615, 8.083, 7.026], [4.778, 4.446, 10.583], [10.295, 5.874, 9.282], [4.222, 6.594, 6.52], [10.474, 4.441, 11.387], [7.295, 3.607, 10.889], [10.227, 4.294, 7.177], [6.672, 10.283, 8.554], [4.378, 9.063, 11.271], [0.824, 1.759, 10.933], [5.058, 1.201, 6.174], [6.686, 1.675, 14.593], [3.952, 9.093, 5.776], [9.978, 10.445, 9.648], [4.401, 7.62, 5.24], [2.312, 8.982, 5.817], [0.42, 6.954, 6.954], [2.941, 8.329, 11.204], [8.428, 6.353, 7.452], [4.336, 3.208, 9.598], [5.656, 6.439, 7.263], [0.066, 10.272, 12.32], [4.059, 3.789, 8.115], [2.269, 1.988, 11.594], [3.347, 2.205, 10.417], [7.086, 3.183, 9.31], [4.502, 2.638, 5.724], [7.608, 0.792, 7.655], [0.862, 3.185, 7.652], [8.03, 2.126, 8.527], [6.905, 7.141, 11.109], [9.732, 1.042, 15.521], [0.882, 4.982, 10.088], [9.959, 5.845, 7.693], [2.048, 3.235, 6.552], [0.853, 6.296, 19.067], [10.395, 0.1, 8.088], [6.928, 6.949, 9.52], [1.39, 3.783, 9.078], [3.802, 5.15, 5.919], [4.483, 9.842, 9.853], [2.036, 10.002, 15.082], [8.996, 0.065, 7.226], [3.223, 6.482, 12.983], [5.995, 4.3, 11.67], [0.916, 9.347, 7.827], [0.563, 3.829, 12.797], [5.701, 2.342, 9.454], [5.524, 7.894, 11.404], [6.688, 1.162, 6.339], [2.196, 5.77, 10.585], [2.917, 7.122, 7.435], [9.597, 7.651, 14.181], [6.664, 1.915, 20.031], [1.462, 3.874, 20.345], [6.618, 6.245, 21.552], [6.842, 0.438, 24.823], [5.324, 3.034, 15.022], [9.103, 10.143, 20.207], [8.772, 6.215, 23.183], [8.265, 1.115, 18.278], [4.231, 2.914, 20.465], [10.036, 4.174, 22.441], [6.348, 4.632, 15.533], [8.002, 3.033, 18.93], [10.364, 8.047, 18.667], [8.953, 4.804, 14.892], [4.665, 3.982, 18.86], [6.761, 7.852, 16.941], [0.35, 2.555, 21.534], [5.37, 6.015, 23.692], [9.761, 2.639, 19.799], [5.708, 2.404, 21.858], [4.85, 7.92, 16.187], [3.683, 9.606, 23.651], [7.202, 10.396, 19.696], [10.449, 6.125, 21.893], [7.709, 7.793, 22.476], [4.082, 7.53, 21.806], [0.677, 2.469, 17.529], [6.302, 9.728, 17.903], [6.755, 5.016, 24.666], [4.923, 2.81, 17.21], [0.475, 7.716, 22.946], [5.602, 10.057, 23.632], [4.77, 7.666, 20.022], [9.152, 7.373, 20.906], [7.516, 2.881, 22.733], [3.736, 10.443, 20.824], [6.578, 4.46, 19.21], [6.54, 8.639, 20.652], [2.094, 2.678, 22.567], [3.959, 5.614, 19.95], [2.847, 0.75, 22.395], [6.168, 8.086, 23.803], [9.078, 4.932, 19.359], [0.485, 4.335, 18.634], [5.924, 6.847, 18.571], [6.488, 0.47, 22.015], [4.728, 4.302, 22.669], [8.353, 7.919, 18.574], [3.616, 6.746, 24.194], [3.065, 4.4, 21.512], [2.779, 4.24, 17.998], [2.332, 10.14, 19.401], [8.651, 9.472, 23.094], [9.995, 1.006, 22.538], [8.365, 3.418, 16.89], [9.007, 2.602, 24.772], [0.614, 7.694, 16.763], [1.943, 5.841, 22.16], [4.563, 1.492, 23.219], [2.769, 2.594, 16.793], [0.825, 4.973, 13.902], [8.285, 1.131, 23.653], [3.442, 8.494, 18.747], [10.319, 9.559, 21.787], [8.409, 4.258, 23.868], [0.473, 4.782, 16.636], [1.016, 8.683, 20.3], [2.965, 0.911, 17.962], [2.566, 7.874, 22.95], [1.561, 9.805, 22.699], [7.612, 6.318, 19.638], [10.259, 3.016, 15.642], [7.94, 6.092, 16.992], [4.76, 9.889, 12.582], [8.102, 9.819, 13.67], [7.65, 0.617, 16.253], [8.472, 9.004, 16.156], [0.357, 9.685, 16.094], [3.515, 3.975, 15.29], [1.615, 2.158, 15.074], [9.038, 5.825, 12.778], [9.382, 0.865, 13.553], [10.418, 6.281, 15.481], [10.18, 0.964, 18.814], [6.668, 5.754, 12.023], [9.927, 8.517, 12.343], [4.904, 7.776, 13.931], [2.838, 4.782, 13.743], [4.178, 9.942, 16.76], [8.283, 7.676, 11.661], [10.104, 2.751, 13.477], [1.217, 0.888, 20.58], [6.578, 0.788, 12.535], [2.597, 6.606, 17.536], [0.577, 9.918, 18.07], [0.694, 7.163, 12.064]]}, "structure_after_r2SCAN": {"cell_angstrom": [10.5, 10.5, 30.0], "elements": "Si O O Si Si Si Si O O Si Si O Si O O O O O O Si O O Si O O O O Si O Si O Si O O O O O O Si O O O Si O Si O Si Si O Si O Si Si O O Si O O O O O O O Si O Si O O O O O O O O O O Hf O O O O O O Hf Hf O Hf Hf Hf Hf O Hf O O Hf Hf Hf O O O O O O Hf Hf O O O O O O O Hf O O Hf O O O O O Hf O Hf O O O O O O O Hf O Hf O Hf Hf O O O Hf O Hf Hf O O O Ca O Mg O O Ca Mg Mg Mg O Mg Ca Mg Ca O O O Ca Ca O O", "tags": "111001111100101010001101100110101000101010111000011100101001101101110101111211211211111112111211211121221121112122111221211122121221121121112211111111111111111111111111", "positions_angstrom": [[8.302, 8.632, 14.55], [2.128, 3.486, 12.342], [3.972, 1.378, 15.166], [3.596, 3.694, 6.568], [5.059, 10.08, 8.388], [7.876, 4.907, 15.992], [2.183, 7.027, 11.734], [8.657, 1.299, 11.565], [6.99, 7.71, 14.699], [2.552, 0.983, 14.42], [6.963, 6.134, 8.155], [6.933, 4.547, 8.446], [10.075, 0.745, 11.067], [4.485, 0.013, 5.177], [5.468, 3.519, 12.904], [4.47, 0.942, 7.691], [2.661, 1.062, 12.786], [0.477, 1.61, 7.835], [4.698, 9.013, 7.24], [1.615, 8.083, 7.026], [4.811, 4.473, 10.557], [10.303, 5.894, 9.269], [4.222, 6.594, 6.52], [10.472, 4.467, 11.344], [7.33, 3.635, 10.869], [10.227, 4.294, 7.177], [6.672, 10.283, 8.554], [4.345, 9.068, 11.261], [0.841, 1.793, 10.895], [5.058, 1.201, 6.174], [6.728, 1.732, 14.57], [3.952, 9.093, 5.776], [9.996, 10.451, 9.65], [4.401, 7.62, 5.24], [2.312, 8.982, 5.817], [0.42, 6.954, 6.954], [2.875, 8.401, 11.177], [8.428, 6.353, 7.452], [4.357, 3.226, 9.595], [5.656, 6.439, 7.263], [0.078, 10.346, 12.312], [4.059, 3.789, 8.115], [2.28, 2.033, 11.564], [3.362, 2.227, 10.391], [7.1, 3.189, 9.309], [4.502, 2.638, 5.724], [7.608, 0.792, 7.655], [0.862, 3.185, 7.652], [8.03, 2.126, 8.527], [6.859, 7.164, 11.099], [9.785, 1.156, 15.493], [0.893, 5.004, 10.068], [9.959, 5.845, 7.693], [2.048, 3.235, 6.552], [0.952, 6.46, 19.02], [10.395, 0.1, 8.088], [6.92, 6.958, 9.511], [1.39, 3.783, 9.078], [3.802, 5.15, 5.919], [4.475, 9.846, 9.844], [2.07, 10.102, 15.049], [8.996, 0.065, 7.226], [3.153, 6.577, 12.974], [6.029, 4.318, 11.644], [0.916, 9.347, 7.827], [0.575, 3.879, 12.749], [5.715, 2.35, 9.46], [5.431, 7.84, 11.36], [6.688, 1.162, 6.339], [2.19, 5.817, 10.57], [2.917, 7.122, 7.435], [9.6, 7.742, 14.128], [6.785, 2.091, 19.985], [1.594, 4.047, 20.277], [6.76, 6.397, 21.514], [6.979, 0.626, 24.754], [5.382, 3.112, 14.988], [9.215, 10.289, 20.157], [8.909, 6.403, 23.114], [8.368, 1.265, 18.248], [4.358, 3.106, 20.393], [10.173, 4.362, 22.372], [6.4, 4.74, 15.426], [8.105, 3.191, 18.871], [10.446, 8.202, 18.648], [9.001, 4.908, 14.827], [4.758, 4.168, 18.786], [6.83, 7.983, 16.902], [0.478, 2.742, 21.468], [5.506, 6.203, 23.623], [9.866, 2.815, 19.753], [5.833, 2.609, 21.8], [4.878, 8.023, 16.183], [3.819, 9.794, 23.582], [7.313, 10.566, 19.669], [10.585, 6.313, 21.834], [7.845, 7.981, 22.407], [4.214, 7.707, 21.734], [0.756, 2.62, 17.478], [6.39, 9.868, 17.865], [6.891, 5.204, 24.597], [4.998, 2.948, 17.156], [0.611, 7.904, 22.878], [5.739, 10.245, 23.563], [4.87, 7.841, 19.946], [9.288, 7.536, 20.822], [7.653, 3.069, 22.664], [3.857, 10.624, 20.746], [6.677, 4.616, 19.141], [6.66, 8.792, 20.602], [2.231, 2.866, 22.498], [4.059, 5.795, 19.871], [2.983, 0.938, 22.326], [6.304, 8.273, 23.734], [9.178, 5.087, 19.267], [0.593, 4.5, 18.58], [6.024, 6.99, 18.528], [6.624, 0.658, 21.946], [4.865, 4.49, 22.6], [8.438, 8.042, 18.506], [3.752, 6.934, 24.125], [3.184, 4.574, 21.46], [2.859, 4.409, 17.921], [2.43, 10.302, 19.345], [8.788, 9.66, 23.025], [10.132, 1.194, 22.469], [8.402, 3.535, 16.816], [9.144, 2.79, 24.703], [0.651, 7.832, 16.725], [2.08, 6.029, 22.091], [4.699, 1.68, 23.15], [2.827, 2.738, 16.749], [0.834, 5.036, 13.839], [8.421, 1.318, 23.584], [3.535, 8.665, 18.678], [10.455, 9.743, 21.745], [8.545, 4.445, 23.798], [0.536, 4.915, 16.571], [1.142, 8.846, 20.252], [3.047, 1.055, 17.894], [2.702, 8.061, 22.881], [1.698, 9.993, 22.63], [7.715, 6.453, 19.593], [10.309, 3.141, 15.595], [7.986, 6.214, 16.9], [4.779, 9.876, 12.569], [8.123, 9.911, 13.598], [7.718, 0.747, 16.254], [8.521, 9.134, 16.091], [0.391, 9.819, 16.065], [3.579, 4.07, 15.218], [1.67, 2.269, 15.023], [9.085, 5.915, 12.736], [9.383, 0.961, 13.534], [10.421, 6.424, 15.47], [10.287, 1.128, 18.778], [6.682, 5.773, 12.01], [9.888, 8.604, 12.278], [4.893, 7.808, 13.942], [2.829, 4.849, 13.704], [4.272, 10.08, 16.726], [8.215, 7.762, 11.647], [10.116, 2.816, 13.437], [1.332, 1.077, 20.501], [6.578, 0.836, 12.522], [2.687, 6.787, 17.457], [0.661, 10.066, 18.031], [0.626, 7.214, 11.986]]}, "run_times": ["melt and quench of 2 cells with the learned potential PET-MAD, 64 runs (168 atoms): 3,122 to 6,261 s each on 4 vCPUs (AMD EPYC, Intel Xeon).", "r²SCAN relaxation, 127 runs (168 atoms): 114 to 1,164 s each on 16 vCPUs (AMD EPYC, Intel Xeon).", "HSE06 single point, 4 runs (168 atoms): 612 to 856 s each on 16 vCPUs (AMD EPYC, Intel Xeon)."]}